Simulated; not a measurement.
{"formula": "Cu2MgSiSe4", "space_group": "Pmn2_1", "property": "infrared spectrum", "method": {"name": "r²SCAN, from the harmonic vibrations at Γ and the Born charges", "program": "dft", "known_error": "In our tests of r²SCAN on 200 measured infrared and Raman lines of 41 crystals, half of the frequencies were within 1.6% and nine in ten within 7%, soft ones worst, but no intensity was compared with a measurement."}, "notes": ["By symmetry, the optical modes are 10A2, seen in Raman spectra alone; and 13A1 + 9B1 + 13B2, seen in both Raman and infrared spectra.", "The lines are at their harmonic, transverse frequencies. Stability away from Γ wasn't calculated. Only some are described one by one, mostly the strongest. Intensities are areas, averaged over directions and for a mole of the formula as it's written. A relative one has the largest as 100, and is null where symmetry forbids the line. Brackets give the direction of the field that is absorbed. Only the main shares of the kinetic energy are given. A line with no motion named may still stretch bonds.", "The remaining notes are on the crystal's structure and ground state.", "r²SCAN puts Cu's and Ag's filled d levels too high, so such a compound's gap is typically 0.6 to 1.1 eV too narrow, and can close."], "caution": "Some of these results are doubtful; see the notes after them.", "structure": {"cell": {"a": 7.955, "b": 6.782, "c": 6.514}, "sites": [["Cu", "4b", 0.2475, 0.1769, 0], ["Mg", "2a", 0, 0.3461, 0.4891], ["Si", "2a", 0, 0.6764, 0.9915], ["Se", "2a", 0, 0.3532, 0.887], ["Se", "2a", 0, 0.6966, 0.3441], ["Se", "4b", 0.2315, 0.8408, 0.8679]], "relaxed_in": "r²SCAN", "starting_structure": "a measured one from the Crystallography Open Database"}, "values": {"infrared_active_lines": 35, "strongest_line_cm-1": 415, "its_intensity_km_per_mol": 335, "total_intensity_km_per_mol": 1706, "highest_polar_longitudinal_frequency_cm-1": 433, "lines": [{"frequency_cm-1": 45, "symmetry": "A2", "relative_intensity": null, "raman_active": true, "kinetic_energy": "Cu 54%, Se 46%"}, {"frequency_cm-1": 195, "symmetry": "A1 (∥ c)", "relative_intensity": 14, "raman_active": true, "kinetic_energy": "Se 70%, Cu 28%", "motion": "stretches Cu–Se"}, {"frequency_cm-1": 256, "symmetry": "B1 (∥ a)", "relative_intensity": 82, "raman_active": true, "kinetic_energy": "Mg 79%, Se 21%"}, {"frequency_cm-1": 266, "symmetry": "A1 (∥ c)", "relative_intensity": 53, "raman_active": true, "kinetic_energy": "Mg 71%, Se 29%"}, {"frequency_cm-1": 286, "symmetry": "A1 (∥ c)", "relative_intensity": 15, "raman_active": true, "kinetic_energy": "Mg 76%, Se 24%"}, {"frequency_cm-1": 290, "symmetry": "B2 (∥ b)", "relative_intensity": 34, "raman_active": true, "kinetic_energy": "Mg 74%, Se 25%"}, {"frequency_cm-1": 389, "symmetry": "B1 (∥ a)", "relative_intensity": 71, "raman_active": true, "kinetic_energy": "Si 83%, Se 16%", "motion": "stretches Si–Se"}, {"frequency_cm-1": 391, "symmetry": "A1 (∥ c)", "relative_intensity": 94, "raman_active": true, "kinetic_energy": "Si 82%, Se 16%", "motion": "stretches Si–Se"}, {"frequency_cm-1": 408, "symmetry": "B2 (∥ b)", "relative_intensity": 10, "raman_active": true, "kinetic_energy": "Si 84%, Se 15%", "motion": "stretches Si–Se"}, {"frequency_cm-1": 415, "symmetry": "B2 (∥ b)", "relative_intensity": 100, "raman_active": true, "kinetic_energy": "Si 83%, Se 15%", "motion": "stretches Si–Se"}], "all_absorbing_lines_cm-1": [59, 63, 67, 76, 78, 84, 99, 103, 103, 114, 131, 149, 152, 160, 164, 168, 170, 170, 172, 189, 192, 195, 208, 214, 216, 256, 266, 269, 286, 290, 389, 391, 400, 408, 415], "their_relative_intensities": [0, 0, 0, 0, 0, 0, 0, 0, 0, 0, 6, 0, 3, 4, 0, 0, 1, 2, 3, 8, 2, 14, 1, 0, 0, 82, 53, 3, 15, 34, 71, 94, 5, 10, 100]}, "ground_state": {"method": "r²SCAN", "program": "dft", "energy_above_hull_meV_per_atom": 14, "magnetic_order": "none"}, "notes_on_the_results": {"notes": ["The second strongest line, at 391 cm⁻¹, is 94% as strong as the strongest, so a small error could make them change places.", "The Born charges, as means over directions and each element's atoms, are 0.80 for Cu, 2.10 for Mg, 2.59 for Si and −1.57 for Se."]}, "run_times": {"this_property": ["r²SCAN DFPT Γ-point phonons, permittivity and Born charges with their ground state (16 atoms, 72 k-points, 800-point k-mesh for the field's response in a reduced basis): 28 min on 16 vCPUs (Intel Xeon)."]}}